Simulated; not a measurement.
{"formula": "Co5Ge3", "space_group": "Cmmm", "property": "surface energy and work function", "of": {"face": "(1 1 0)", "termination": "half a plane of CoGe, with Co at 1.01 Å beneath it as cut"}, "method": {"name": "r²SCAN on a slab", "program": "dft", "known_error": "In our r²SCAN tests on four faces of Fe and Ni, work functions were 0.25 to 1.0 eV too low, and Fe's mean surface energy matched measurement; other magnets' are untested."}, "notes": ["The slab was started in the crystal's magnetic order, and no other was tried at the face.", "The surface stress is rough: in our test on one face of a metal, it went from 0.8 to 1.9 N/m with the mesh and the thickness.", "The moments are sizes, for each element's outermost atoms, however deep those lie. Each is within a sphere whose radius is about 0.4 of its atom's shortest bond, so a change in that bond at the face changes the value by that alone.", "The cut leaves half of one plane on each side, and a face that ends in a whole plane can have very different values.", "The cut breaks 37.1 Co–Ge (2.32 to 2.58 Å) and 21.2 Co–Co (2.48 to 2.69 Å) bonds per nm², for the two new faces together.", "The slab is bare and stoichiometric. A learned potential (PET-OMat) chose its cut and starting positions, from which r²SCAN relaxed it. A reconstruction may have been missed, and no other thickness was tried.", "The remaining notes are on the crystal's structure and ground state.", "r²SCAN puts the magnetic metals Cr, Fe and Co too low in energy beside many of their compounds, so one that has been made can seem unstable, most of all where that element is among its competing phases.", "r²SCAN can give a metal moments that are too large, or that the real one lacks, and can choose the wrong order."], "caution": "Some of these results are doubtful; see the notes after them.", "structure": {"cell": {"a": 6.437, "b": 7.53, "c": 3.809}, "sites": [["Co", "2a", 0, 0, 0], ["Co", "4e", 0.25, 0.25, 0], ["Co", "4h", 0.2936, 0, 0.5], ["Ge", "2b", 0.5, 0, 0], ["Ge", "4j", 0, 0.2059, 0.5]], "relaxed_in": "r²SCAN", "starting_structure": "a calculated one from the Alexandria database", "slab": {"atoms": 48, "thickness_A": 14.7, "surface_cell": {"a": 4.95, "b": 7.62, "gamma": 90.0}}}, "values": {"surface_energy_J_per_m2": 1.4, "work_function_eV": 4.57, "tensile_surface_stress_averaged_over_directions_N_per_m": 2.2, "outer_atoms_move_out_from_slab_middle_A": {"Ge": 0.02, "Co": -0.33}, "moment_within_spheres_of_topmost_atoms_μB": {"Co": 1.7}, "their_moment_within_spheres_in_the_crystal_μB": {"Co": 1.26}}, "ground_state": {"method": "r²SCAN", "program": "dft", "energy_above_hull_meV_per_atom": 97, "magnetic_order": "antiferromagnetic"}, "notes_on_the_results": {"notes": ["Relaxing forms new Co–Co bonds of 2.32 Å in place of severed ones.", "It moves Co atoms by up to 1.5 Å, so the values are of a face that has rearranged, and may no longer end as it was cut.", "Another cut of this face gives 1.46 J/m², as the mean of its two sides.", "The remaining notes are on the crystal's structure and ground state.", "Another structure of this formula, one built by analogy with a form of Ni₅Ge₃, in space group C2/c, lies 19 meV per atom below the crystal."]}, "run_times": {"this_property": ["The learned potential PET-OMat, first guess at the structure, which DFT may not use (16 atoms): 14 s on 4 vCPUs (AMD EPYC).", "The learned potential PET-OMat, screening and relaxations of candidate slabs, 3 runs (at most 96 atoms): from 35 s (1 face) to 3.1 min (12 faces) on 16 vCPUs (Intel Xeon), summing to 5.0 min.", "r²SCAN relaxation in a fixed cell, 4 runs (spin-polarised, cell with vacuum): from 5.0 min (32 atoms, 64 k-points, 6 steps) to 12 min (48 atoms, 32 k-points, 5 steps) on 16 vCPUs (Intel Xeon), summing to 38 min.", "r²SCAN single point, 7 runs (spin-polarised): from 72 s (16 atoms, 1,089 k-points) to 13 min (48 atoms, 66 k-points, cell with vacuum) on 16 vCPUs, summing to 37 min.", "Together these used 21 vCPU-hours.", "These runs were for 4 cuts of its faces together."]}}